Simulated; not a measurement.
{"formula": "KNO3", "space_group": "Pnma", "property": "Seebeck coefficient against doping and temperature", "of": {"carriers": "electrons"}, "method": {"name": "Boltzmann equation at a constant relaxation time, on r²SCAN's bands with spin–orbit coupling", "program": "The DFT code and BoltzTraP2 26.3.1", "known_error": "In our only tests with gaps over 1 eV in r²SCAN, on three oxides and TiCoSb, whose gaps reach 2.2 eV, it fell short of all 14 measured coefficients, typically by a third. Our checks add no k-points between the lines that a note describes, so a value can occasionally be off by several times what they show, above all where many bands cross near an edge, as in a supercell."}, "notes": ["Each mass is that of one parabolic band with as many electrons and the same conductivity or Seebeck coefficient.", "The values without an axis are for grains of all orientations side by side.", "While one sign of carrier conducts, the coefficient depends on how the relaxation time changes with energy, and not on its length. The second set of values has scattering in proportion to the density of states, which in doped crystals missed measurements by more, nearly always falling short, and sometimes had the wrong sign.", "The highest power factor is sought among the dopings of 10¹⁷ to 10²¹ per cm³ that give the coefficient the carriers' own sign, and leave the Fermi level within 0.5 eV of the gap.", "Doping only moves the Fermi level in the static crystal's bands, which is crude at 10²¹ per cm³. Phonon drag and polarons are left out, and whether the crystal can be so doped or so heated isn't calculated.", "The remaining notes are on the crystal's structure and ground state.", "The gap in r²SCAN is typically 20 to 30% too narrow, by our tests."], "values": {"net_doping_per_cm3": [1e+18, 1e+19, 1e+20, 1e+21], "seebeck_coefficient_microvolt_per_K": {"300 K": [-591, -394, -205, -67], "600 K": [-688, -490, -295, -124], "900 K": [-743, -545, -348, -164]}, "seebeck_coefficient_with_scattering_by_density_of_states_microvolt_per_K": {"300 K": [-538, -341, -155, -23], "600 K": [-624, -426, -231, -60], "900 K": [-678, -479, -283, -100]}, "seebeck_coefficient_by_axis_microvolt_per_K": {"a": {"300 K": [-598, -400, -212, -79], "600 K": [-708, -510, -316, -152], "900 K": [-775, -576, -380, -198]}, "b": {"300 K": [-589, -391, -202, -61], "600 K": [-678, -479, -284, -108], "900 K": [-724, -526, -329, -140]}, "c": {"300 K": [-586, -389, -200, null], "600 K": [-670, -472, -276, null], "900 K": [-710, -511, -314, -119]}}, "conductivity_over_relaxation_time_1e18_per_ohm_m_s": {"300 K": [0.012, 0.12, 1.2, 9.8], "600 K": [0.01, 0.1, 1.0, 8.5], "900 K": [0.0084, 0.084, 0.82, 7.1]}, "conductivity_over_relaxation_time_by_axis_1e18_per_ohm_m_s": {"a": {"300 K": [0.013, 0.13, 1.3, 12], "600 K": [0.012, 0.12, 1.2, 11], "900 K": [0.011, 0.11, 1.1, 11]}, "b": {"300 K": [0.012, 0.12, 1.2, 9.4], "600 K": [0.01, 0.1, 0.98, 7.8], "900 K": [0.0076, 0.076, 0.74, 6.1]}, "c": {"300 K": [0.011, 0.11, 1.1, null], "600 K": [0.0087, 0.086, 0.84, null], "900 K": [0.0062, 0.062, 0.6, 4.6]}}, "fermi_level_above_the_conduction_band_bottom_eV": {"300 K": [-0.11, -0.05, 0.02, 0.15], "600 K": [-0.29, -0.17, -0.04, 0.12], "900 K": [-0.49, -0.31, -0.13, 0.08]}, "conductivity_mass_in_electron_masses": {"300 K": [2.3, 2.3, 2.4, 2.9], "600 K": [2.7, 2.7, 2.8, 3.3], "900 K": [3.4, 3.4, 3.4, 4.0]}, "seebeck_mass_in_electron_masses": {"300 K": [2.1, 2.1, 2.2, 2.3], "600 K": [2.3, 2.3, 2.3, 2.4], "900 K": [2.3, 2.3, 2.3, 2.3]}, "highest_power_factor_over_relaxation_time_1e10_W_per_m_K2_s": {"300 K": 5.6, "600 K": 14, "900 K": 19}, "doping_at_that_power_factor_per_cm3": {"300 K": 3e+20, "600 K": 6e+20, "900 K": 9e+20}, "seebeck_coefficient_at_that_power_factor_microvolt_per_K": {"300 K": -137, "600 K": -154, "900 K": -170}, "gap_of_these_bands_eV": 3.51}, "structure": {"cell": {"a": 6.226, "b": 5.421, "c": 9.198}, "sites": [["K", "4c", 0.2457, 0.25, 0.0836], ["N", "4c", 0.0915, 0.25, 0.7462], ["O", "4c", 0.095, 0.25, 0.6099], ["O", "8d", 0.0917, 0.0496, 0.8144]], "relaxed_in": "r²SCAN", "starting_structure": "a measured one from the Crystallography Open Database"}, "ground_state": {"method": "r²SCAN", "program": "dft", "energy_above_hull_meV_per_atom": 0, "magnetic_order": "none"}, "notes_on_the_results": {"notes": ["The bands have a gap of 3.51 eV, against a gap of 3.51 eV without spin–orbit coupling.", "Within 0.3 eV of their bottom, the conduction bands have minima at Γ (one valley).", "The sums count the calculated bands' states within 1.2 eV of the band edges, with BoltzTraP2's limit on the Fermi function's argument (fd._FD_XMAX) set to 60. For the second set, our script finds the mean squared velocity at each energy in bins of 0.005 meV, on up to eight randomly shifted k-meshes.", "BoltzTraP2 interpolated the bands from 203 k-points that symmetry leaves distinct, and misses further points near the edges by about 1 meV. The crystal's lattice planes lie up to 9.2 Å apart, so each k-point near a band edge was put on a line of 12 across the zone, at right angles to those planes. As a check, the sums were repeated with lines of half as many, and with a Fourier series that is smoother from one line to the next, each time with other random shifts. That changes the given tables of Seebeck coefficients and conductivities by 5% or less, with a coefficient's size taken as at least 86 μV/K and at most 500. Any that it changes by over 5%, or doesn't give, is null, as is an axis's coefficient wherever its conductivity is. So is any mass or power factor that rests on one, or itself changes by over 10%, or whose best doping isn't settled."]}, "run_times": {"this_property": ["r²SCAN+SOC single point with band energies, 2 runs (20 atoms, 36 k-points): 17 s (bands at 30 k-points) and 32 s (bands at 62 k-points) on 16 vCPUs (Intel Xeon).", "r²SCAN+SOC single point with band energies (20 atoms, 36 k-points, bands at 141 k-points): 97 s on 16 vCPUs (Intel Xeon).", "BoltzTraP2, band interpolation and Boltzmann transport, 3 runs (20 atoms, 8 bands): from 8 s (109 irreducible k-points) to 11 s (203 irreducible k-points) on 4 vCPUs (AMD EPYC), summing to 30 s.", "BoltzTraP2, band interpolation and search for valleys (20 atoms, 8 bands, 68 irreducible k-points): 2 s on 4 vCPUs (Intel Xeon).", "Together these used 41 vCPU-minutes."]}}